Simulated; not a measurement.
{"formula": "C", "space_group": "P6_3/mmc", "property": "dilute substitutional solute", "of": {"solute": "W"}, "method": {"name": "r²SCAN+rVV10 supercell, relaxed in a fixed cell and corrected for its strain", "program": "dft", "known_error": "In pure non-magnetic metals, plain r²SCAN missed 22 measured heats of solution by 0.13 eV on average and up to 0.5, 32 changes of volume by 0.6 Å³ and up to 3.8, with transition metals' the worst, and 18 bindings with a vacancy by 0.07 eV and up to 0.2, and all three heats at saturation were 0.3 to 0.7 eV too high."}, "notes": ["One atom of W took the place of one of C in a supercell of 80 atoms that repeats every 9.3 Å, and the atoms were relaxed in the fixed cell. Each of two unlike sites was calculated.", "No site between the atoms was calculated. Each relaxation kept its starting symmetry, so a lower form with less would have been missed. Zero-point motion and the entropy of vibrations are left out.", "An element's sites are numbered in the order in which the structure lists them."], "caution": "Some of these results are doubtful; see the notes after them.", "structure": {"cell": {"a": 2.455, "c": 6.679}, "sites": [["C", "2b", 0, 0, 0.25], ["C", "2c", "1/3", "2/3", 0.25]], "relaxed_in": "r²SCAN+rVV10", "starting_structure": "a measured one from the Crystallography Open Database"}, "values": {"heat_of_solution_from_its_element_eV": null, "heat_of_solution_at_saturation_eV": null, "change_of_volume_Å3_per_solute_atom": null, "strongest_binding_with_a_neighbouring_vacancy_eV": null}, "ground_state": {"method": "r²SCAN+rVV10", "program": "dft", "energy_above_hull_meV_per_atom": 0, "magnetic_order": "none"}, "notes_on_the_results": {"notes": ["With the W on C1, a check fails. Of the 24 atoms over 5.0 Å away, it moves 24 by more than the 0.5 Å that is allowed. The largest such move is C's 0.78 Å, so the supercell may be too small for it, or the crystal unstable. With a vacancy of C1 at 1.42 Å, a check fails. Of the 15 atoms over 5.0 Å away, it moves 2 by more than the 0.5 Å that is allowed. The largest such move is C's 0.53 Å, so the supercell may be too small for it, or the crystal unstable. So the numbers below are only as calculated, and none counts as a value.", "Its heat of solution on C2 is 6.94 eV, counted from bcc W (space group Im-3m). It would be 6.94 eV on C1. At saturation the heat on C2 is 7.35 eV, with a chemical potential, counted from the element at 0 K, of −0.41 eV for W, in equilibrium with solid WC from the Materials Project. The higher that is, the less dissolves.", "Relaxing moves the nearest atoms: 3 C by 0.14 Å outwards on average. By the cell's stress and the host's bulk modulus, each atom of W would swell the crystal by 7.9 Å³, or 90% of a mean atom's volume. For the fixed cell's strain, 0.05 eV has been taken off its energy there. For so large a misfit, larger cells changed the heats by up to 0.2 eV in our tests. The W has a moment of 0.54 μB. A real solute's may fluctuate or be screened, which this calculation can't show, and its size and heat depend on it.", "Its binding energy with a vacancy of C1 at 1.42 Å is 8.24 eV, so they attract. There the W moves 0.18 Å towards the empty site. That is counted from the solute and the vacancy in cells of their own, with every cell corrected for its strain.", "Only the neutral solute was calculated. The host's bands only touch or overlap slightly, so the real crystal may have a gap, and a charged solute may then cost less.", "The remaining notes are on the crystal's structure and ground state.", "The ground state's bands, in r²SCAN+rVV10, touch or overlap only slightly, and that functional can close a real gap."]}, "run_times": {"this_property": ["Choice of a supercell: 2 s on 16 vCPUs (Intel Xeon).", "r²SCAN+rVV10 single point, 12 runs: from 12 s (4 atoms, 4,800 k-points) to 7.1 min (80 atoms, 240 k-points, spin-polarised) on 16 vCPUs (AMD EPYC), summing to 29 min.", "r²SCAN+rVV10 relaxation in a fixed cell, 10 runs (3×3×3 k-mesh): from 35 s (80 atoms, 5 steps) to 2.2 min (80 atoms, 20 steps) on 16 vCPUs (AMD EPYC), summing to 13 min.", "Together these used 11 vCPU-hours.", "Its runs, timed or not, include those on the perfect crystal, but not any shared ones behind its elements' energies and its competing phases."]}}